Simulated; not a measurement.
{"material": "TaNi₃ on Si(001)", "family": "metallic compounds on silicon and germanium", "design": {"semiconductor": "Si", "face": "(001)", "contact": "TaNi3"}, "name": "TaNi₃ on Si(001)", "semiconductor": "Si", "semiconductor_face": "(001)", "contact": "TaNi3", "contact_structure": "relaxed from COD 1522612", "contact_space_group": "I4/mmm", "spin": "none, so any magnetic order is left out", "terminating_element": null, "segregated_element": null, "method": "Periodic cells of alternating semiconductor and contact, each with two interfaces and its own orientation of the contact, which takes the strain. The learned potential PET-MAD chose each cell's endings and arrangement. Our DFT code then relaxed all but the semiconductor's middle in r²SCAN (PAW, 480 eV). A barrier joins r²SCAN's Fermi level to the bulk's HSE06 band edges through the electrostatic potential in that middle, with spin–orbit coupling in the valence edge. It and the interface energy are means of the cell's two interfaces. The interface energy is against the bulk semiconductor and the strained contact, whose strain energy is the learned potential's, at the chemical potentials given, which are in the middle of any range that is left free, and against the pure element for any added atoms. That with no reservoir has each cell at the potentials that favour it least, of those that the two crystals allow. A relaxation has settled once its forces are under 0.12 eV/Å and the next step promises under 0.03 eV, or once they are under 0.35 eV/Å and two steps have gained under 0.03 eV.", "check_against_measurements": {"summary": "This method failed its comparison with measurements on such contacts. Against published barriers of 12 compound contacts on Si and Ge, half of them sputtered nitrides and most with one reading, it was 0.30 eV off (root mean square). The difference between two contacts was 0.36 eV off, which is worse than the 0.26 eV of predicting none, and had the right sign in only 7 of 18 pairs that differ by 0.2 eV or more. Three of the nitrides, including the worst miss, had an amorphous layer at the interface, which the calculation lacks, but it fails without them too. SiGe and interface energies are unchecked. So these values are this method's, and aren't known to be a real contact's.", "properties": {}}, "notes": ["every interface is clean and at 0 K; the search lets the outer 3 to 4 Å of each crystal mix, which for a reactive metal can take up most or all of the contact, as that may be only 11 Å thick", "the search is short and can miss the lowest arrangement, and the barriers have no image lowering or band bending", "the k-mesh is shifted to leave out the zone's centre, so states at a band's very edge aren't sampled; a negative barrier means that the Fermi level lies in the band, and its size is rough", "VASP supplied the band edges' small steps from the k-mesh to the true extrema, and the spin–orbit shift"], "caution": "Some of these results are doubtful; see the notes after them.", "electron_barrier_eV": 0.5, "hole_barrier_eV": 0.62, "hse06_band_gap_eV": 1.12, "interface_energy_J_per_m2": 0.02, "interface_energy_with_no_reservoir_J_per_m2": 0.38, "values_are": "means over the cells", "cells_without_a_result": 0, "barrier_standard_error_eV": 0.09, "barrier_standard_error_is": "from these cells' scatter", "chemical_potentials_against_the_elements_eV": {"Si": 0.0, "Ta": -0.68, "Ni": -0.23}, "cells": [{"contact_face": "(110)", "contact_strains_percent": [3.8, 0.8], "area_angstrom2": 59.2, "formula": "Ni55Si72Ta15", "electron_barrier_eV": 0.71, "hole_barrier_eV": 0.41, "interface_energy_J_per_m2": 0.31, "k_mesh": [4, 4, 1], "largest_force_eV_per_angstrom": 0.076, "relaxation_settled": true, "thickest_mixed_layer_angstrom": 0.5, "contact_atoms": 70, "contact_atoms_over_3.6_angstrom_from_the_semiconductors": 42, "structure_from_the_learned_potential": {"lattice_angstrom": [[-7.693, 0.0, 0.0], [-3.846, -7.693, 0.0], [-1.923, 3.285, 37.858]], "species": ["Ni", "Ni", "Ni", "Ni", "Ni", "Ni", "Ta", "Ni", "Ta", "Ta", "Ni", "Ni", "Ni", "Ni", "Ni", "Ni", "Ni", "Ni", "Si", "Si", "Si", "Si", "Ni", "Ni", "Si", "Si", "Si", "Si", "Si", "Si", "Si", "Si", "Si", "Si", "Si", "Si", "Si", "Si", "Si", "Si", "Si", "Si", "Si", "Si", "Si", "Si", "Si", "Si", "Si", "Si", "Si", "Si", "Si", "Si", "Si", "Si", "Si", "Si", "Si", "Si", "Si", "Si", "Si", "Si", "Si", "Si", "Si", "Si", "Si", "Si", "Si", "Si", "Si", "Si", "Si", "Si", "Si", "Si", "Si", "Si", "Si", "Si", "Si", "Si", "Si", "Si", "Si", "Si", "Ni", "Ni", "Si", "Si", "Si", "Si", "Ni", "Ni", "Ni", "Ni", "Ni", "Ni", "Ni", "Ta", "Ni", "Ta", "Ni", "Ta", "Ni", "Ni", "Ni", "Ni", "Ni", "Ni", "Ta", "Ta", "Ta", "Ni", "Ni", "Ni", "Ni", "Ni", "Ni", "Ni", "Ni", "Ni", "Ta", "Ta", "Ta", "Ni", "Ni", "Ni", "Ni", "Ni", "Ni", "Ni", "Ni", "Ni", "Ta", "Ta", "Ta", "Ni", "Ni", "Ni"], "cartesian_positions_angstrom": [[-9.619, -4.146, -13.797], [-5.771, -4.145, -13.797], [-1.917, -1.59, -13.794], [-5.782, -1.588, -13.794], [-5.76, -6.695, -13.782], [-9.632, -6.696, -13.778], [-3.847, -0.278, -12.674], [-7.707, -0.313, -12.594], [-3.849, -5.418, -12.536], [-7.695, -2.885, -12.533], [-3.852, -2.846, -12.562], [-7.693, -5.433, -12.529], [-5.772, -4.131, -11.259], [-9.614, -4.134, -11.26], [-2.036, -1.575, -11.214], [-5.66, -1.57, -11.218], [-9.478, -6.681, -11.154], [-5.903, -6.681, -11.155], [-7.686, -0.216, -10.402], [-3.843, -3.194, -10.314], [-7.69, -5.039, -10.262], [-3.848, -0.471, -10.097], [-3.844, -5.58, -10.039], [-7.689, -2.517, -10.019], [-5.756, -1.923, -8.917], [-1.924, -1.923, -8.916], [-9.618, -5.775, -8.896], [-5.761, -5.775, -8.896], [-5.761, -3.844, -7.507], [-9.617, -3.844, -7.507], [-5.735, -0.003, -7.488], [-1.949, -0.003, -7.488], [-7.69, -0.001, -6.138], [-3.843, -0.005, -6.105], [-7.69, -3.834, -6.135], [-3.844, -3.847, -6.126], [-3.846, -5.77, -4.76], [-7.693, -5.77, -4.76], [-7.693, -1.923, -4.76], [-3.846, -1.923, -4.76], [-5.77, -1.923, -3.4], [-1.923, -1.923, -3.4], [-5.77, -5.77, -3.4], [-9.616, -5.77, -3.4], [-5.77, 0.0, -2.04], [-1.923, 0.0, -2.04], [-5.77, -3.846, -2.04], [-9.616, -3.846, -2.04], [-3.846, -3.846, -0.68], [-7.693, -3.846, -0.68], [0.0, 0.0, -0.68], [-3.846, 0.0, -0.68], [-3.846, -1.923, 0.68], [-7.693, -1.923, 0.68], [-3.846, -5.77, 0.68], [-7.693, -5.77, 0.68], [-9.616, -5.77, 2.04], [-5.77, -5.77, 2.04], [-5.77, -1.923, 2.04], [-1.923, -1.923, 2.04], [-9.616, -3.846, 3.4], [-5.77, -3.846, 3.4], [-5.77, 0.0, 3.4], [-1.923, 0.0, 3.4], [-3.846, 0.0, 4.76], [0.0, 0.0, 4.76], [-3.846, -3.846, 4.76], [-7.693, -3.846, 4.76], [-7.698, -5.768, 6.125], [-3.845, -5.768, 6.126], [-3.847, -1.926, 6.124], [-7.696, -1.926, 6.124], [-5.772, -5.76, 7.484], [-1.925, -1.955, 7.49], [-5.772, -1.913, 7.487], [-9.618, -5.773, 7.499], [-1.926, -0.013, 8.813], [-5.773, -3.829, 8.848], [-9.618, -7.691, 8.866], [-9.619, -3.868, 8.889], [-0.036, -0.022, 10.203], [-3.814, -0.02, 10.204], [-3.875, -3.849, 10.242], [-7.671, -3.848, 10.243], [-3.989, -5.797, 11.584], [-7.561, -5.795, 11.585], [-3.874, -1.916, 11.633], [-7.674, -1.916, 11.635], [-5.775, -6.995, 12.625], [-5.774, -2.365, 12.736], [-9.623, -5.481, 12.779], [-1.93, -1.886, 13.035], [-5.774, -0.169, 13.05], [-5.776, -4.683, 13.134], [-7.739, -0.901, 13.957], [-3.813, -0.902, 13.958], [-3.876, -5.948, 13.968], [-7.677, -5.949, 13.969], [-7.719, -3.417, 14.006], [-3.831, -3.418, 14.008], [-9.623, -7.215, 15.207], [-5.776, -7.283, 15.212], [-1.929, -2.168, 15.267], [-5.777, -2.145, 15.281], [-5.776, -4.701, 15.352], [-9.622, -4.663, 15.321], [-7.702, -0.854, 16.496], [-3.85, -5.987, 16.503], [-7.699, -5.987, 16.502], [-3.847, -0.855, 16.497], [-3.857, -3.411, 16.541], [-7.692, -3.412, 16.542], [-9.622, -7.273, 17.746], [-5.775, -4.707, 17.817], [-1.929, -2.128, 17.784], [-5.776, -7.263, 17.75], [-9.621, -4.704, 17.796], [-5.775, -2.133, 17.782], [-3.847, -5.992, 19.023], [-7.696, -3.415, 19.042], [-3.852, -0.853, 19.022], [-7.695, -0.853, 19.022], [-7.7, -5.992, 19.024], [-3.851, -3.415, 19.044], [-5.774, -2.132, 20.295], [-5.774, -7.27, 20.275], [-9.62, -4.703, 20.277], [-1.928, -2.137, 20.296], [-9.621, -7.265, 20.274], [-5.774, -4.702, 20.296], [-7.698, -0.857, 21.541], [-7.694, -5.991, 21.538], [-3.849, -3.417, 21.551], [-7.696, -3.417, 21.551], [-3.847, -0.856, 21.542], [-3.851, -5.991, 21.539], [-5.774, -4.706, 22.776], [-1.927, -2.132, 22.81], [-9.62, -7.277, 22.786], [-9.62, -4.705, 22.748], [-5.772, -2.14, 22.81], [-5.773, -7.267, 22.804]]}, "structure_relaxed_in_r2scan": {"lattice_angstrom": [[-7.693, 0.0, 0.0], [-3.846, -7.693, 0.0], [-1.926, 3.288, 37.815]], "species": ["Ni", "Ni", "Ni", "Ni", "Ni", "Ni", "Ta", "Ni", "Ta", "Ta", "Ni", "Ni", "Ni", "Ni", "Ni", "Ni", "Ni", "Ni", "Si", "Si", "Si", "Si", "Ni", "Ni", "Si", "Si", "Si", "Si", "Si", "Si", "Si", "Si", "Si", "Si", "Si", "Si", "Si", "Si", "Si", "Si", "Si", "Si", "Si", "Si", "Si", "Si", "Si", "Si", "Si", "Si", "Si", "Si", "Si", "Si", "Si", "Si", "Si", "Si", "Si", "Si", "Si", "Si", "Si", "Si", "Si", "Si", "Si", "Si", "Si", "Si", "Si", "Si", "Si", "Si", "Si", "Si", "Si", "Si", "Si", "Si", "Si", "Si", "Si", "Si", "Si", "Si", "Si", "Si", "Ni", "Ni", "Si", "Si", "Si", "Si", "Ni", "Ni", "Ni", "Ni", "Ni", "Ni", "Ni", "Ta", "Ni", "Ta", "Ni", "Ta", "Ni", "Ni", "Ni", "Ni", "Ni", "Ni", "Ta", "Ta", "Ta", "Ni", "Ni", "Ni", "Ni", "Ni", "Ni", "Ni", "Ni", "Ni", "Ta", "Ta", "Ta", "Ni", "Ni", "Ni", "Ni", "Ni", "Ni", "Ni", "Ni", "Ni", "Ta", "Ta", "Ta", "Ni", "Ni", "Ni"], "cartesian_positions_angstrom": [[-9.62, -4.139, -13.79], [-5.771, -4.139, -13.784], [-1.921, -1.583, -13.778], [-5.778, -1.583, -13.783], [-5.764, -6.694, -13.778], [-9.628, -6.693, -13.772], [-3.848, -0.26, -12.62], [-7.701, -0.31, -12.587], [-3.852, -5.423, -12.51], [-7.7, -2.884, -12.51], [-3.843, -2.834, -12.556], [-7.697, -5.431, -12.509], [-5.762, -4.141, -11.276], [-9.626, -4.152, -11.269], [-2.013, -1.569, -11.22], [-5.683, -1.577, -11.214], [-9.547, -6.686, -11.196], [-5.842, -6.674, -11.183], [-7.691, -0.212, -10.391], [-3.845, -3.184, -10.319], [-7.689, -5.03, -10.254], [-3.849, -0.573, -10.024], [-3.846, -5.548, -10.007], [-7.701, -2.52, -10.008], [-5.771, -1.932, -8.906], [-1.928, -1.923, -8.905], [-9.576, -5.779, -8.923], [-5.807, -5.785, -8.917], [-5.752, -3.862, -7.51], [-9.63, -3.854, -7.51], [-5.742, -0.002, -7.509], [-1.947, -0.0, -7.498], [-7.688, 0.005, -6.135], [-3.848, -0.005, -6.11], [-7.692, -3.844, -6.138], [-3.845, -3.849, -6.121], [-3.846, -5.77, -4.76], [-7.693, -5.77, -4.76], [-7.693, -1.923, -4.76], [-3.846, -1.923, -4.76], [-5.77, -1.923, -3.4], [-1.923, -1.923, -3.4], [-5.77, -5.77, -3.4], [-9.616, -5.77, -3.4], [-5.77, 0.0, -2.04], [-1.923, 0.0, -2.04], [-5.77, -3.846, -2.04], [-9.616, -3.846, -2.04], [-3.846, -3.846, -0.68], [-7.693, -3.846, -0.68], [0.0, 0.0, -0.68], [-3.846, 0.0, -0.68], [-3.846, -1.923, 0.68], [-7.693, -1.923, 0.68], [-3.846, -5.77, 0.68], [-7.693, -5.77, 0.68], [-9.616, -5.77, 2.04], [-5.77, -5.77, 2.04], [-5.77, -1.923, 2.04], [-1.923, -1.923, 2.04], [-9.616, -3.846, 3.4], [-5.77, -3.846, 3.4], [-5.77, 0.0, 3.4], [-1.923, 0.0, 3.4], [-3.846, 0.0, 4.76], [0.0, 0.0, 4.76], [-3.846, -3.846, 4.76], [-7.693, -3.846, 4.76], [-7.697, -5.77, 6.128], [-3.845, -5.769, 6.127], [-3.846, -1.928, 6.124], [-7.696, -1.929, 6.125], [-5.77, -5.77, 7.488], [-1.926, -1.96, 7.496], [-5.771, -1.92, 7.485], [-9.618, -5.776, 7.504], [-1.926, -0.024, 8.823], [-5.771, -3.839, 8.847], [-9.62, -7.7, 8.863], [-9.619, -3.872, 8.902], [-0.03, -0.042, 10.218], [-3.824, -0.038, 10.215], [-3.886, -3.85, 10.258], [-7.659, -3.853, 10.254], [-4.011, -5.809, 11.586], [-7.539, -5.809, 11.586], [-3.855, -1.923, 11.661], [-7.695, -1.932, 11.661], [-5.781, -6.977, 12.658], [-5.775, -2.398, 12.73], [-9.621, -5.58, 12.776], [-1.929, -1.796, 13.034], [-5.776, -0.215, 13.028], [-5.772, -4.683, 13.118], [-7.715, -0.89, 13.989], [-3.836, -0.888, 13.986], [-3.878, -5.916, 13.956], [-7.67, -5.904, 13.961], [-7.687, -3.376, 14.038], [-3.865, -3.381, 14.041], [-9.621, -7.185, 15.182], [-5.778, -7.266, 15.215], [-1.934, -2.152, 15.262], [-5.779, -2.117, 15.284], [-5.769, -4.668, 15.342], [-9.621, -4.631, 15.303], [-7.709, -0.838, 16.503], [-3.852, -5.97, 16.499], [-7.696, -5.965, 16.495], [-3.844, -0.835, 16.506], [-3.856, -3.4, 16.548], [-7.693, -3.402, 16.55], [-9.623, -7.262, 17.722], [-5.775, -4.698, 17.8], [-1.929, -2.121, 17.778], [-5.774, -7.256, 17.744], [-9.622, -4.693, 17.778], [-5.774, -2.128, 17.779], [-3.847, -5.986, 19.011], [-7.698, -3.411, 19.034], [-3.854, -0.845, 19.012], [-7.695, -0.848, 19.018], [-7.703, -5.984, 19.016], [-3.851, -3.414, 19.042], [-5.773, -2.13, 20.285], [-5.775, -7.265, 20.262], [-9.62, -4.701, 20.27], [-1.93, -2.137, 20.282], [-9.622, -7.26, 20.254], [-5.773, -4.7, 20.279], [-7.701, -0.853, 21.519], [-7.697, -5.986, 21.514], [-3.85, -3.414, 21.528], [-7.699, -3.413, 21.536], [-3.849, -0.849, 21.528], [-3.853, -5.989, 21.522], [-5.775, -4.7, 22.76], [-1.928, -2.127, 22.791], [-9.622, -7.271, 22.765], [-9.625, -4.7, 22.75], [-5.773, -2.139, 22.791], [-5.775, -7.26, 22.785]]}}, {"contact_face": "(101)", "contact_strains_percent": [6.9, -6.7], "area_angstrom2": 59.2, "formula": "Ni52Si63Ta12", "electron_barrier_eV": 0.54, "hole_barrier_eV": 0.58, "interface_energy_J_per_m2": -0.08, "rough_electron_barriers_at_the_semiconductors_upper_and_lower_faces_from_the_field_in_its_middle_eV": [0.46, 0.63], "depth_of_the_deepest_atom_whose_bonding_differs_from_the_bulks_angstrom": 5.5, "k_mesh": [4, 4, 1], "largest_force_eV_per_angstrom": 0.09, "relaxation_settled": true, "thickest_mixed_layer_angstrom": 1.8, "contact_atoms": 64, "contact_atoms_over_3.6_angstrom_from_the_semiconductors": 28, "structure_from_the_learned_potential": {"lattice_angstrom": [[7.693, 0.0, 0.0], [0.0, 7.693, 0.0], [1.645, 0.544, 32.88]], "species": ["Ni", "Ni", "Ni", "Ni", "Ta", "Ta", "Ta", "Ta", "Ni", "Ni", "Ni", "Ni", "Ni", "Ni", "Ni", "Ni", "Ni", "Ni", "Si", "Si", "Si", "Si", "Ni", "Ni", "Ni", "Ni", "Si", "Si", "Si", "Si", "Si", "Si", "Si", "Si", "Si", "Si", "Si", "Si", "Si", "Si", "Si", "Si", "Si", "Si", "Si", "Si", "Si", "Si", "Si", "Si", "Si", "Si", "Si", "Si", "Si", "Si", "Si", "Si", "Si", "Si", "Si", "Si", "Si", "Si", "Si", "Si", "Si", "Si", "Si", "Si", "Si", "Si", "Si", "Si", "Si", "Si", "Si", "Si", "Ni", "Si", "Si", "Si", "Ni", "Ni", "Si", "Ni", "Si", "Si", "Si", "Ni", "Ni", "Ni", "Ni", "Ni", "Ni", "Ni", "Ni", "Ni", "Ni", "Ta", "Ta", "Ta", "Ta", "Ni", "Ni", "Ni", "Ni", "Ni", "Ni", "Ni", "Ni", "Ni", "Ni", "Ni", "Ni", "Ta", "Ta", "Ta", "Ta", "Ni", "Ni", "Ni", "Ni", "Ni", "Ni", "Ni", "Ni"], "cartesian_positions_angstrom": [[3.847, 0.525, -14.487], [7.695, 0.529, -14.502], [5.771, 4.386, -14.512], [1.924, 4.384, -14.507], [1.92, 6.704, -13.67], [5.774, 6.705, -13.67], [7.692, 2.847, -13.638], [3.849, 2.847, -13.635], [1.924, 1.369, -12.969], [5.772, 1.369, -12.964], [3.848, 5.247, -12.953], [7.694, 5.242, -12.931], [5.783, 3.647, -12.107], [1.914, 3.645, -12.106], [3.848, 7.57, -12.033], [7.694, 7.561, -12.03], [1.925, 5.917, -11.126], [5.772, 5.917, -11.125], [1.91, 0.486, -10.926], [5.786, 0.484, -10.922], [3.848, 4.401, -10.897], [7.694, 4.476, -10.84], [3.847, 2.055, -10.603], [7.694, 2.083, -10.626], [5.801, 3.886, -9.704], [1.895, 3.884, -9.704], [5.666, 1.82, -8.98], [2.026, 1.818, -8.98], [2.624, 5.898, -8.896], [5.073, 5.898, -8.896], [5.727, 7.693, -7.486], [1.972, 7.692, -7.486], [5.744, 3.893, -7.49], [1.951, 3.892, -7.491], [3.847, 3.825, -6.127], [3.849, 0.022, -6.084], [0.001, 3.863, -6.156], [0.002, -0.018, -6.168], [3.846, 5.77, -4.76], [3.846, 1.923, -4.76], [0.0, 5.77, -4.76], [0.0, 1.923, -4.76], [5.77, 1.923, -3.4], [5.77, 5.77, -3.4], [1.923, 1.923, -3.4], [1.923, 5.77, -3.4], [5.77, 3.846, -2.04], [5.77, 7.693, -2.04], [1.923, 3.846, -2.04], [1.923, 7.693, -2.04], [0.0, 0.0, -0.68], [0.0, 3.846, -0.68], [3.846, 0.0, -0.68], [3.846, 3.846, -0.68], [0.0, 1.923, 0.68], [0.0, 5.77, 0.68], [3.846, 1.923, 0.68], [3.846, 5.77, 0.68], [1.923, 5.77, 2.04], [1.923, 1.923, 2.04], [5.77, 5.77, 2.04], [5.77, 1.923, 2.04], [1.923, 7.693, 3.4], [1.923, 3.846, 3.4], [5.77, 7.693, 3.4], [5.77, 3.846, 3.4], [3.846, 3.846, 4.76], [3.846, 0.0, 4.76], [0.0, 3.846, 4.76], [0.0, 0.0, 4.76], [3.973, 5.744, 6.07], [3.75, 1.926, 6.152], [7.794, 5.786, 6.106], [7.635, 1.912, 6.164], [5.79, 5.236, 7.439], [5.656, 2.221, 7.488], [1.818, 2.085, 7.64], [2.251, 5.98, 7.604], [7.776, 6.105, 8.309], [7.392, 0.588, 8.595], [3.361, 0.166, 8.739], [1.564, 4.084, 8.955], [5.482, 3.754, 9.05], [5.306, 1.081, 9.556], [5.477, 6.21, 9.687], [1.63, 1.208, 9.883], [3.616, 2.688, 10.026], [7.31, 2.58, 10.055], [1.57, 6.564, 10.048], [3.421, 4.953, 10.111], [7.448, 4.826, 10.351], [7.229, 7.325, 10.74], [3.601, 7.219, 10.96], [1.642, 3.29, 11.145], [5.498, 3.105, 11.323], [5.491, 5.608, 11.883], [1.637, 5.57, 12.013], [3.514, 1.733, 12.042], [7.484, 1.715, 12.085], [5.484, 0.304, 12.65], [1.646, 0.249, 12.692], [3.582, 4.108, 12.739], [7.392, 4.08, 12.806], [7.392, 6.454, 13.463], [3.586, 6.45, 13.485], [1.66, 2.58, 13.585], [5.476, 2.562, 13.659], [3.563, 1.027, 14.376], [5.484, 4.913, 14.324], [7.417, 1.024, 14.387], [1.648, 4.892, 14.358], [3.572, 3.358, 15.164], [5.49, 7.211, 15.1], [7.412, 3.347, 15.197], [1.648, 7.2, 15.121], [3.57, 5.686, 15.948], [5.485, 1.815, 16.013], [7.41, 5.692, 15.935], [1.65, 1.828, 15.98], [1.643, 4.158, 16.796], [3.563, 0.305, 16.787], [5.494, 4.158, 16.793], [7.422, 0.307, 16.787], [3.568, 2.63, 17.576], [5.493, 6.476, 17.55], [7.416, 2.624, 17.584], [1.645, 6.469, 17.559]]}, "structure_relaxed_in_r2scan": {"lattice_angstrom": [[7.693, 0.0, 0.0], [0.0, 7.693, 0.0], [1.635, 0.558, 32.876]], "species": ["Ni", "Ni", "Ni", "Ni", "Ta", "Ta", "Ta", "Ta", "Ni", "Ni", "Ni", "Ni", "Ni", "Ni", "Ni", "Ni", "Ni", "Ni", "Si", "Si", "Si", "Si", "Ni", "Ni", "Ni", "Ni", "Si", "Si", "Si", "Si", "Si", "Si", "Si", "Si", "Si", "Si", "Si", "Si", "Si", "Si", "Si", "Si", "Si", "Si", "Si", "Si", "Si", "Si", "Si", "Si", "Si", "Si", "Si", "Si", "Si", "Si", "Si", "Si", "Si", "Si", "Si", "Si", "Si", "Si", "Si", "Si", "Si", "Si", "Si", "Si", "Si", "Si", "Si", "Si", "Si", "Si", "Si", "Si", "Ni", "Si", "Si", "Si", "Ni", "Ni", "Si", "Ni", "Si", "Si", "Si", "Ni", "Ni", "Ni", "Ni", "Ni", "Ni", "Ni", "Ni", "Ni", "Ni", "Ta", "Ta", "Ta", "Ta", "Ni", "Ni", "Ni", "Ni", "Ni", "Ni", "Ni", "Ni", "Ni", "Ni", "Ni", "Ni", "Ta", "Ta", "Ta", "Ta", "Ni", "Ni", "Ni", "Ni", "Ni", "Ni", "Ni", "Ni"], "cartesian_positions_angstrom": [[3.847, 0.529, -14.47], [7.695, 0.531, -14.49], [5.774, 4.39, -14.498], [1.923, 4.386, -14.486], [1.922, 6.706, -13.646], [5.774, 6.704, -13.644], [7.693, 2.841, -13.596], [3.849, 2.848, -13.606], [1.927, 1.359, -12.965], [5.769, 1.357, -12.959], [3.846, 5.248, -12.942], [7.696, 5.243, -12.917], [5.785, 3.642, -12.114], [1.911, 3.637, -12.109], [3.848, 7.567, -12.02], [7.694, 7.569, -12.009], [1.935, 5.909, -11.131], [5.757, 5.909, -11.131], [1.914, 0.482, -10.916], [5.781, 0.481, -10.912], [3.848, 4.377, -10.901], [7.694, 4.488, -10.822], [3.845, 2.045, -10.588], [7.695, 2.085, -10.598], [5.794, 3.879, -9.72], [1.901, 3.879, -9.718], [5.71, 1.828, -8.985], [1.982, 1.828, -8.985], [2.625, 5.881, -8.876], [5.07, 5.882, -8.876], [5.735, 7.698, -7.495], [1.959, 7.698, -7.496], [5.744, 3.902, -7.485], [1.95, 3.902, -7.484], [3.848, 3.824, -6.123], [3.847, 0.025, -6.096], [0.001, 3.856, -6.155], [0.001, -0.016, -6.161], [3.846, 5.77, -4.76], [3.846, 1.923, -4.76], [0.0, 5.77, -4.76], [0.0, 1.923, -4.76], [5.77, 1.923, -3.4], [5.77, 5.77, -3.4], [1.923, 1.923, -3.4], [1.923, 5.77, -3.4], [5.77, 3.846, -2.04], [5.77, 7.693, -2.04], [1.923, 3.846, -2.04], [1.923, 7.693, -2.04], [0.0, 0.0, -0.68], [0.0, 3.846, -0.68], [3.846, 0.0, -0.68], [3.846, 3.846, -0.68], [0.0, 1.923, 0.68], [0.0, 5.77, 0.68], [3.846, 1.923, 0.68], [3.846, 5.77, 0.68], [1.923, 5.77, 2.04], [1.923, 1.923, 2.04], [5.77, 5.77, 2.04], [5.77, 1.923, 2.04], [1.923, 7.693, 3.4], [1.923, 3.846, 3.4], [5.77, 7.693, 3.4], [5.77, 3.846, 3.4], [3.846, 3.846, 4.76], [3.846, 0.0, 4.76], [0.0, 3.846, 4.76], [0.0, 0.0, 4.76], [3.985, 5.744, 6.072], [3.787, 1.928, 6.156], [7.765, 5.771, 6.09], [7.65, 1.916, 6.168], [5.793, 5.268, 7.488], [5.691, 2.138, 7.543], [1.848, 2.091, 7.631], [2.322, 5.986, 7.656], [7.866, 6.056, 8.28], [7.38, 0.507, 8.697], [3.375, 0.182, 8.78], [1.507, 4.076, 8.971], [5.485, 3.707, 9.049], [5.306, 1.031, 9.664], [5.47, 6.219, 9.698], [1.633, 1.242, 9.874], [3.616, 2.705, 10.041], [7.296, 2.586, 10.053], [1.554, 6.614, 10.061], [3.368, 4.969, 10.072], [7.424, 4.854, 10.359], [7.228, 7.303, 10.853], [3.591, 7.22, 11.0], [1.632, 3.32, 11.165], [5.489, 3.132, 11.333], [5.474, 5.627, 11.899], [1.616, 5.611, 12.02], [3.501, 1.77, 12.072], [7.449, 1.739, 12.104], [5.462, 0.334, 12.652], [1.634, 0.288, 12.68], [3.558, 4.148, 12.719], [7.386, 4.107, 12.803], [7.382, 6.475, 13.483], [3.569, 6.469, 13.513], [1.648, 2.602, 13.599], [5.46, 2.584, 13.67], [3.547, 1.038, 14.395], [5.47, 4.924, 14.346], [7.409, 1.04, 14.413], [1.636, 4.908, 14.378], [3.561, 3.377, 15.165], [5.48, 7.227, 15.108], [7.397, 3.365, 15.202], [1.637, 7.222, 15.126], [3.561, 5.702, 15.963], [5.477, 1.825, 16.027], [7.403, 5.708, 15.943], [1.639, 1.849, 15.993], [1.636, 4.174, 16.819], [3.551, 0.319, 16.801], [5.483, 4.171, 16.804], [7.416, 0.321, 16.805], [3.558, 2.647, 17.581], [5.485, 6.494, 17.551], [7.408, 2.638, 17.592], [1.635, 6.489, 17.564]]}}, {"contact_face": "(100)", "contact_strains_percent": [6.9, 3.8], "area_angstrom2": 59.2, "formula": "Ni46Si72Ta12", "electron_barrier_eV": 0.29, "hole_barrier_eV": 0.83, "interface_energy_J_per_m2": 0.04, "rough_electron_barriers_at_the_semiconductors_upper_and_lower_faces_from_the_field_in_its_middle_eV": [0.19, 0.39], "depth_of_the_deepest_atom_whose_bonding_differs_from_the_bulks_angstrom": 5.4, "k_mesh": [4, 4, 1], "largest_force_eV_per_angstrom": 0.065, "relaxation_settled": true, "thickest_mixed_layer_angstrom": 3.1, "contact_atoms": 58, "contact_atoms_over_3.6_angstrom_from_the_semiconductors": 25, "structure_from_the_learned_potential": {"lattice_angstrom": [[7.693, 0.0, 0.0], [0.0, 7.693, 0.0], [-0.124, -0.012, 34.601]], "species": ["Ni", "Ta", "Ta", "Ni", "Ni", "Ni", "Ni", "Ni", "Si", "Si", "Ni", "Ni", "Si", "Ni", "Ni", "Si", "Si", "Si", "Si", "Ni", "Si", "Si", "Si", "Si", "Si", "Si", "Si", "Si", "Si", "Si", "Si", "Si", "Si", "Si", "Si", "Si", "Si", "Si", "Si", "Si", "Si", "Si", "Si", "Si", "Si", "Si", "Si", "Si", "Si", "Si", "Si", "Si", "Si", "Si", "Si", "Si", "Si", "Si", "Si", "Si", "Si", "Si", "Si", "Si", "Si", "Si", "Si", "Si", "Si", "Si", "Si", "Si", "Si", "Si", "Si", "Si", "Ni", "Si", "Si", "Ni", "Si", "Si", "Ni", "Ni", "Si", "Ni", "Si", "Si", "Si", "Ni", "Si", "Ta", "Ni", "Ni", "Ni", "Ta", "Ni", "Ni", "Ni", "Ni", "Ta", "Ta", "Ni", "Ni", "Ni", "Ni", "Ni", "Ni", "Ta", "Ta", "Ni", "Ni", "Ni", "Ni", "Ni", "Ni", "Ta", "Ta", "Ni", "Ni", "Ni", "Ni", "Ni", "Ni", "Ta", "Ta", "Ni", "Ni", "Ni", "Ni"], "cartesian_positions_angstrom": [[5.773, 5.7, -14.429], [3.82, 3.912, -14.364], [0.026, 3.9, -14.367], [1.923, 2.042, -14.35], [5.772, 1.941, -14.247], [1.92, 5.806, -14.172], [3.841, 7.578, -14.14], [0.008, 7.603, -14.158], [5.777, 7.597, -12.998], [1.922, 0.262, -12.97], [0.071, 1.988, -12.638], [3.782, 1.989, -12.644], [5.773, 3.621, -12.554], [4.406, 5.61, -12.434], [7.158, 5.616, -12.444], [3.09, 3.952, -11.696], [0.771, 3.95, -11.703], [0.016, 7.687, -11.474], [3.839, 7.687, -11.483], [5.771, 1.536, -11.241], [3.758, 2.122, -10.259], [0.094, 2.122, -10.256], [3.861, 5.736, -10.176], [7.681, 5.728, -10.179], [5.772, 1.991, -8.9], [1.923, 5.754, -8.851], [5.772, 5.77, -8.82], [1.928, 1.87, -8.816], [5.771, 0.045, -7.52], [1.927, 3.825, -7.488], [5.771, 3.862, -7.47], [1.926, 7.657, -7.466], [3.844, 3.843, -6.118], [3.859, 0.004, -6.126], [0.007, 3.843, -6.121], [-0.01, 0.005, -6.128], [3.846, 5.77, -4.76], [3.846, 1.923, -4.76], [0.0, 5.77, -4.76], [0.0, 1.923, -4.76], [5.77, 1.923, -3.4], [5.77, 5.77, -3.4], [1.923, 1.923, -3.4], [1.923, 5.77, -3.4], [5.77, 3.846, -2.04], [5.77, 7.693, -2.04], [1.923, 3.846, -2.04], [1.923, 7.693, -2.04], [0.0, 0.0, -0.68], [0.0, 3.846, -0.68], [3.846, 0.0, -0.68], [3.846, 3.846, -0.68], [0.0, 1.923, 0.68], [0.0, 5.77, 0.68], [3.846, 1.923, 0.68], [3.846, 5.77, 0.68], [1.923, 5.77, 2.04], [1.923, 1.923, 2.04], [5.77, 5.77, 2.04], [5.77, 1.923, 2.04], [1.923, 7.693, 3.4], [1.923, 3.846, 3.4], [5.77, 7.693, 3.4], [5.77, 3.846, 3.4], [3.846, 3.846, 4.76], [3.846, 0.0, 4.76], [0.0, 3.846, 4.76], [0.0, 0.0, 4.76], [3.856, 5.75, 6.178], [3.778, 1.943, 6.121], [7.693, 5.776, 6.112], [7.681, 1.922, 6.069], [5.756, 1.959, 7.406], [1.888, 5.632, 7.493], [5.813, 5.789, 7.502], [1.819, 1.704, 7.508], [3.734, 2.73, 8.543], [1.619, 3.725, 8.799], [5.792, 0.125, 8.854], [7.359, 2.187, 9.094], [5.7, 3.842, 8.934], [2.157, 7.512, 8.888], [6.558, 5.862, 9.685], [1.49, 5.661, 9.968], [3.907, 0.809, 10.073], [1.872, 1.875, 10.117], [0.094, 0.071, 10.203], [3.558, 3.756, 10.572], [-0.078, 3.856, 10.638], [5.599, 2.713, 11.001], [5.567, 4.954, 11.556], [5.634, 7.706, 11.804], [3.515, 5.763, 11.765], [1.766, 3.875, 11.907], [0.011, 1.794, 11.845], [1.926, 7.664, 11.992], [-0.026, 5.866, 11.929], [3.598, 1.871, 12.064], [5.672, 5.793, 13.643], [1.791, 5.747, 13.624], [3.776, 3.892, 13.546], [7.468, 3.802, 13.524], [3.794, 7.576, 13.596], [7.564, 7.713, 13.568], [5.662, 1.891, 13.534], [1.748, 1.945, 13.618], [3.728, 1.918, 15.2], [7.554, 1.928, 15.26], [1.79, 7.702, 15.27], [5.675, 7.714, 15.299], [1.788, 3.837, 15.227], [5.64, 3.826, 15.261], [3.733, 5.749, 15.288], [7.573, 5.752, 15.256], [1.802, 5.778, 16.921], [5.654, 5.754, 16.962], [7.582, 3.838, 16.931], [3.702, 3.812, 16.922], [7.583, 7.694, 16.95], [3.717, 7.718, 16.927], [1.801, 1.933, 16.975], [5.638, 1.917, 16.946], [7.56, 1.894, 18.648], [3.731, 1.893, 18.661], [5.639, 7.698, 18.638], [1.81, 7.667, 18.664], [5.641, 3.766, 18.608], [1.801, 3.945, 18.644], [7.601, 5.798, 18.611], [3.698, 5.795, 18.593]]}, "structure_relaxed_in_r2scan": {"lattice_angstrom": [[7.693, 0.0, 0.0], [0.0, 7.693, 0.0], [-0.122, 0.008, 34.577]], "species": ["Ni", "Ta", "Ta", "Ni", "Ni", "Ni", "Ni", "Ni", "Si", "Si", "Ni", "Ni", "Si", "Ni", "Ni", "Si", "Si", "Si", "Si", "Ni", "Si", "Si", "Si", "Si", "Si", "Si", "Si", "Si", "Si", "Si", "Si", "Si", "Si", "Si", "Si", "Si", "Si", "Si", "Si", "Si", "Si", "Si", "Si", "Si", "Si", "Si", "Si", "Si", "Si", "Si", "Si", "Si", "Si", "Si", "Si", "Si", "Si", "Si", "Si", "Si", "Si", "Si", "Si", "Si", "Si", "Si", "Si", "Si", "Si", "Si", "Si", "Si", "Si", "Si", "Si", "Si", "Ni", "Si", "Si", "Ni", "Si", "Si", "Ni", "Ni", "Si", "Ni", "Si", "Si", "Si", "Ni", "Si", "Ta", "Ni", "Ni", "Ni", "Ta", "Ni", "Ni", "Ni", "Ni", "Ta", "Ta", "Ni", "Ni", "Ni", "Ni", "Ni", "Ni", "Ta", "Ta", "Ni", "Ni", "Ni", "Ni", "Ni", "Ni", "Ta", "Ta", "Ni", "Ni", "Ni", "Ni", "Ni", "Ni", "Ta", "Ta", "Ni", "Ni", "Ni", "Ni"], "cartesian_positions_angstrom": [[5.77, 5.673, -14.423], [3.811, 3.891, -14.356], [0.035, 3.885, -14.36], [1.922, 2.034, -14.349], [5.772, 1.966, -14.202], [1.927, 5.79, -14.153], [3.846, 7.591, -14.149], [0.008, 7.601, -14.159], [5.776, 7.583, -12.988], [1.925, 0.257, -12.956], [0.119, 1.959, -12.632], [3.733, 1.96, -12.636], [5.772, 3.621, -12.512], [4.425, 5.61, -12.423], [7.12, 5.61, -12.425], [3.081, 3.96, -11.693], [0.777, 3.96, -11.702], [-0.0, 7.69, -11.464], [3.855, 7.691, -11.466], [5.772, 1.554, -11.284], [3.784, 2.174, -10.252], [0.068, 2.177, -10.253], [3.866, 5.741, -10.172], [7.677, 5.735, -10.175], [5.772, 1.997, -8.916], [1.924, 5.754, -8.854], [5.772, 5.765, -8.813], [1.925, 1.872, -8.852], [5.772, 0.051, -7.534], [1.925, 3.821, -7.498], [5.771, 3.853, -7.468], [1.925, 7.663, -7.48], [3.842, 3.842, -6.121], [3.862, 0.005, -6.134], [0.007, 3.842, -6.121], [-0.012, 0.005, -6.133], [3.846, 5.77, -4.76], [3.846, 1.923, -4.76], [0.0, 5.77, -4.76], [0.0, 1.923, -4.76], [5.77, 1.923, -3.4], [5.77, 5.77, -3.4], [1.923, 1.923, -3.4], [1.923, 5.77, -3.4], [5.77, 3.846, -2.04], [5.77, 7.693, -2.04], [1.923, 3.846, -2.04], [1.923, 7.693, -2.04], [0.0, 0.0, -0.68], [0.0, 3.846, -0.68], [3.846, 0.0, -0.68], [3.846, 3.846, -0.68], [0.0, 1.923, 0.68], [0.0, 5.77, 0.68], [3.846, 1.923, 0.68], [3.846, 5.77, 0.68], [1.923, 5.77, 2.04], [1.923, 1.923, 2.04], [5.77, 5.77, 2.04], [5.77, 1.923, 2.04], [1.923, 7.693, 3.4], [1.923, 3.846, 3.4], [5.77, 7.693, 3.4], [5.77, 3.846, 3.4], [3.846, 3.846, 4.76], [3.846, 0.0, 4.76], [0.0, 3.846, 4.76], [0.0, 0.0, 4.76], [3.851, 5.748, 6.172], [3.765, 1.939, 6.138], [7.685, 5.772, 6.121], [7.667, 1.926, 6.069], [5.756, 1.951, 7.422], [1.889, 5.627, 7.5], [5.8, 5.79, 7.513], [1.771, 1.675, 7.551], [3.684, 2.746, 8.477], [1.585, 3.735, 8.821], [5.815, 0.115, 8.856], [7.351, 2.184, 9.109], [5.667, 3.825, 8.967], [2.231, 7.52, 8.92], [6.551, 5.856, 9.685], [1.458, 5.688, 9.934], [3.951, 0.892, 10.078], [1.879, 1.902, 10.123], [0.118, 0.065, 10.196], [3.584, 3.729, 10.569], [-0.066, 3.864, 10.667], [5.63, 2.738, 11.043], [5.576, 4.972, 11.556], [5.632, 7.714, 11.827], [3.52, 5.751, 11.758], [1.793, 3.872, 11.907], [0.013, 1.757, 11.834], [1.95, 7.669, 12.003], [-0.027, 5.898, 11.938], [3.628, 1.876, 12.086], [5.676, 5.809, 13.647], [1.803, 5.752, 13.624], [3.793, 3.914, 13.555], [7.478, 3.8, 13.522], [3.804, 7.589, 13.616], [7.575, 7.718, 13.586], [5.672, 1.877, 13.552], [1.756, 1.944, 13.619], [3.735, 1.927, 15.206], [7.558, 1.932, 15.27], [1.797, 7.711, 15.261], [5.684, 7.715, 15.31], [1.79, 3.831, 15.215], [5.651, 3.833, 15.27], [3.742, 5.754, 15.299], [7.574, 5.758, 15.253], [1.8, 5.779, 16.904], [5.66, 5.762, 16.959], [7.59, 3.847, 16.922], [3.706, 3.812, 16.915], [7.591, 7.695, 16.951], [3.725, 7.722, 16.926], [1.805, 1.932, 16.97], [5.643, 1.925, 16.947], [7.554, 1.903, 18.647], [3.74, 1.898, 18.661], [5.644, 7.708, 18.632], [1.817, 7.661, 18.642], [5.646, 3.786, 18.59], [1.806, 3.953, 18.625], [7.602, 5.8, 18.602], [3.707, 5.796, 18.581]]}}, {"contact_face": "(001)", "contact_strains_percent": [6.9, 6.9], "area_angstrom2": 59.2, "formula": "Ni59Si74Ta16", "electron_barrier_eV": 0.44, "hole_barrier_eV": 0.67, "interface_energy_J_per_m2": -0.18, "rough_electron_barriers_at_the_semiconductors_upper_and_lower_faces_from_the_field_in_its_middle_eV": [0.3, 0.59], "depth_of_the_deepest_atom_whose_bonding_differs_from_the_bulks_angstrom": 5.4, "k_mesh": [4, 4, 1], "largest_force_eV_per_angstrom": 0.091, "relaxation_settled": true, "thickest_mixed_layer_angstrom": 3.2, "contact_atoms": 75, "contact_atoms_over_3.6_angstrom_from_the_semiconductors": 40, "structure_from_the_learned_potential": {"lattice_angstrom": [[7.693, 0.0, 0.0], [0.0, 7.693, 0.0], [-1.845, 3.733, 39.09]], "species": ["Ni", "Ni", "Ni", "Ta", "Ni", "Ta", "Ta", "Ta", "Ni", "Ni", "Ni", "Ni", "Ni", "Ni", "Si", "Si", "Si", "Si", "Si", "Ni", "Ni", "Si", "Si", "Si", "Ni", "Si", "Si", "Si", "Si", "Si", "Si", "Si", "Si", "Si", "Si", "Si", "Si", "Si", "Si", "Si", "Si", "Si", "Si", "Si", "Si", "Si", "Si", "Si", "Si", "Si", "Si", "Si", "Si", "Si", "Si", "Si", "Si", "Si", "Si", "Si", "Si", "Si", "Si", "Si", "Si", "Si", "Si", "Si", "Si", "Si", "Si", "Si", "Si", "Si", "Si", "Si", "Si", "Si", "Si", "Si", "Si", "Si", "Si", "Si", "Si", "Ni", "Ni", "Ni", "Ni", "Si", "Si", "Si", "Si", "Ni", "Ni", "Si", "Ni", "Si", "Ni", "Ni", "Ni", "Ta", "Ni", "Ta", "Ni", "Ta", "Ni", "Ta", "Ni", "Ni", "Ni", "Ni", "Ni", "Ni", "Ni", "Ni", "Ni", "Ni", "Ni", "Ni", "Ni", "Ta", "Ta", "Ta", "Ta", "Ni", "Ni", "Ni", "Ni", "Ni", "Ni", "Ni", "Ni", "Ni", "Ni", "Ni", "Ni", "Ta", "Ta", "Ta", "Ta", "Ni", "Ni", "Ni", "Ni", "Ni", "Ni", "Ni", "Ni"], "cartesian_positions_angstrom": [[5.601, 0.099, -15.697], [5.712, 4.075, -15.617], [1.861, 0.213, -15.616], [3.683, 5.935, -15.687], [1.872, 4.079, -15.54], [0.016, 6.063, -15.537], [3.858, 2.152, -15.435], [7.564, 2.061, -15.414], [5.696, 5.874, -13.896], [3.567, 0.131, -13.836], [3.73, 4.169, -13.81], [0.12, 4.147, -13.792], [1.974, 2.459, -13.677], [1.886, 5.958, -13.721], [5.856, 0.553, -13.563], [5.776, 3.308, -13.525], [1.079, 0.413, -13.532], [7.464, 6.042, -12.621], [3.989, 5.994, -12.542], [7.316, 1.955, -12.538], [4.245, 2.031, -12.448], [3.027, 3.807, -11.637], [2.922, 0.258, -11.598], [0.647, 3.778, -11.547], [0.69, 7.622, -11.368], [0.022, 1.772, -10.244], [3.787, 5.743, -10.215], [0.022, 5.741, -10.217], [3.871, 1.979, -10.188], [5.758, 5.723, -8.907], [1.925, 1.973, -8.862], [5.81, 1.906, -8.855], [1.904, 5.835, -8.83], [5.764, 7.659, -7.513], [5.769, 3.83, -7.487], [1.927, 3.882, -7.48], [1.929, 0.058, -7.476], [3.846, 3.846, -6.122], [3.853, -0.002, -6.125], [0.004, 3.852, -6.124], [-0.006, -0.001, -6.132], [3.846, 5.77, -4.76], [3.846, 1.923, -4.76], [0.0, 5.77, -4.76], [0.0, 1.923, -4.76], [5.77, 1.923, -3.4], [5.77, 5.77, -3.4], [1.923, 1.923, -3.4], [1.923, 5.77, -3.4], [5.77, 3.846, -2.04], [5.77, 7.693, -2.04], [1.923, 3.846, -2.04], [1.923, 7.693, -2.04], [0.0, 0.0, -0.68], [0.0, 3.846, -0.68], [3.846, 0.0, -0.68], [3.846, 3.846, -0.68], [0.0, 1.923, 0.68], [0.0, 5.77, 0.68], [3.846, 1.923, 0.68], [3.846, 5.77, 0.68], [1.923, 5.77, 2.04], [1.923, 1.923, 2.04], [5.77, 5.77, 2.04], [5.77, 1.923, 2.04], [1.923, 7.693, 3.4], [1.923, 3.846, 3.4], [5.77, 7.693, 3.4], [5.77, 3.846, 3.4], [3.846, 3.846, 4.76], [3.846, 0.0, 4.76], [0.0, 3.846, 4.76], [0.0, 0.0, 4.76], [3.864, 5.788, 6.097], [3.831, 1.913, 6.097], [7.67, 5.776, 6.169], [7.652, 1.914, 6.119], [1.898, 1.788, 7.431], [1.987, 5.638, 7.466], [5.718, 1.971, 7.481], [5.712, 5.82, 7.544], [2.567, 3.684, 8.689], [1.92, 7.633, 8.894], [5.681, 0.095, 8.886], [5.984, 3.916, 8.852], [7.719, 6.234, 8.706], [4.327, 2.534, 9.534], [1.736, 1.973, 9.817], [2.171, 5.591, 9.832], [0.321, 3.837, 10.095], [3.885, 7.042, 10.468], [7.628, 0.166, 10.367], [3.981, 4.545, 10.674], [5.537, 0.731, 11.118], [5.954, 3.695, 11.218], [3.529, 1.95, 11.6], [1.977, 7.78, 11.482], [5.736, 5.97, 11.853], [0.244, 5.774, 11.337], [2.031, 3.821, 11.671], [0.097, 2.034, 11.682], [3.962, 7.633, 13.324], [1.919, 5.865, 13.172], [-0.112, 7.669, 13.219], [5.707, 2.068, 13.147], [4.007, 4.052, 13.384], [1.979, 1.952, 13.31], [-0.098, 4.052, 13.258], [5.732, 5.871, 14.034], [3.898, 2.0, 14.958], [3.572, 5.858, 15.066], [0.001, 2.004, 14.904], [0.181, 5.861, 15.054], [5.844, 3.716, 15.071], [5.81, 8.027, 15.039], [1.906, 3.944, 14.918], [1.884, 7.745, 14.926], [3.837, 3.918, 16.685], [3.834, 7.787, 16.69], [0.026, 3.912, 16.726], [0.012, 7.801, 16.711], [1.9, 5.85, 16.827], [1.915, 2.005, 16.613], [5.747, 5.867, 16.609], [5.788, 2.008, 16.832], [1.934, 3.857, 18.435], [1.932, 7.841, 18.441], [5.754, 3.998, 18.419], [5.765, 7.723, 18.415], [3.892, 5.85, 18.419], [3.786, 2.003, 18.429], [-0.078, 5.865, 18.404], [0.076, 2.005, 18.461], [1.916, 5.855, 20.068], [1.934, 2.003, 20.214], [5.769, 5.868, 20.161], [5.766, 2.011, 20.074], [-0.019, 7.739, 20.144], [-0.013, 3.983, 20.128], [3.874, 7.768, 20.149], [3.838, 3.926, 20.15], [0.008, 5.879, 21.921], [-0.065, 2.007, 21.775], [3.851, 5.846, 21.861], [3.929, 1.968, 21.838], [1.926, 7.682, 21.829], [1.878, 4.029, 21.827], [5.803, 7.774, 21.917], [5.769, 3.97, 21.842]]}, "structure_relaxed_in_r2scan": {"lattice_angstrom": [[7.693, 0.0, 0.0], [0.0, 7.693, 0.0], [-1.831, 3.736, 39.063]], "species": ["Ni", "Ni", "Ni", "Ta", "Ni", "Ta", "Ta", "Ta", "Ni", "Ni", "Ni", "Ni", "Ni", "Ni", "Si", "Si", "Si", "Si", "Si", "Ni", "Ni", "Si", "Si", "Si", "Ni", "Si", "Si", "Si", "Si", "Si", "Si", "Si", "Si", "Si", "Si", "Si", "Si", "Si", "Si", "Si", "Si", "Si", "Si", "Si", "Si", "Si", "Si", "Si", "Si", "Si", "Si", "Si", "Si", "Si", "Si", "Si", "Si", "Si", "Si", "Si", "Si", "Si", "Si", "Si", "Si", "Si", "Si", "Si", "Si", "Si", "Si", "Si", "Si", "Si", "Si", "Si", "Si", "Si", "Si", "Si", "Si", "Si", "Si", "Si", "Si", "Ni", "Ni", "Ni", "Ni", "Si", "Si", "Si", "Si", "Ni", "Ni", "Si", "Ni", "Si", "Ni", "Ni", "Ni", "Ta", "Ni", "Ta", "Ni", "Ta", "Ni", "Ta", "Ni", "Ni", "Ni", "Ni", "Ni", "Ni", "Ni", "Ni", "Ni", "Ni", "Ni", "Ni", "Ni", "Ta", "Ta", "Ta", "Ta", "Ni", "Ni", "Ni", "Ni", "Ni", "Ni", "Ni", "Ni", "Ni", "Ni", "Ni", "Ni", "Ta", "Ta", "Ta", "Ta", "Ni", "Ni", "Ni", "Ni", "Ni", "Ni", "Ni", "Ni"], "cartesian_positions_angstrom": [[5.596, 0.095, -15.65], [5.694, 4.078, -15.63], [1.863, 0.191, -15.623], [3.694, 5.924, -15.731], [1.856, 4.083, -15.568], [0.001, 6.048, -15.546], [3.86, 2.141, -15.426], [7.55, 2.056, -15.426], [5.688, 5.874, -13.89], [3.579, 0.098, -13.829], [3.724, 4.18, -13.822], [0.105, 4.142, -13.793], [1.965, 2.466, -13.706], [1.891, 5.949, -13.772], [5.842, 0.535, -13.522], [5.757, 3.301, -13.567], [1.112, 0.413, -13.551], [7.469, 6.032, -12.629], [3.987, 5.984, -12.518], [7.314, 1.964, -12.574], [4.249, 2.029, -12.456], [3.017, 3.792, -11.652], [2.887, 0.269, -11.596], [0.637, 3.781, -11.555], [0.642, 7.637, -11.405], [0.023, 1.773, -10.254], [3.801, 5.71, -10.198], [0.033, 5.766, -10.22], [3.874, 1.978, -10.184], [5.778, 5.72, -8.898], [1.921, 1.993, -8.867], [5.817, 1.898, -8.863], [1.908, 5.828, -8.819], [5.763, 7.66, -7.513], [5.774, 3.823, -7.492], [1.929, 3.883, -7.472], [1.93, 0.065, -7.484], [3.854, 3.848, -6.121], [3.851, -0.002, -6.127], [0.002, 3.853, -6.121], [-0.006, -0.002, -6.134], [3.846, 5.77, -4.76], [3.846, 1.923, -4.76], [0.0, 5.77, -4.76], [0.0, 1.923, -4.76], [5.77, 1.923, -3.4], [5.77, 5.77, -3.4], [1.923, 1.923, -3.4], [1.923, 5.77, -3.4], [5.77, 3.846, -2.04], [5.77, 7.693, -2.04], [1.923, 3.846, -2.04], [1.923, 7.693, -2.04], [0.0, 0.0, -0.68], [0.0, 3.846, -0.68], [3.846, 0.0, -0.68], [3.846, 3.846, -0.68], [0.0, 1.923, 0.68], [0.0, 5.77, 0.68], [3.846, 1.923, 0.68], [3.846, 5.77, 0.68], [1.923, 5.77, 2.04], [1.923, 1.923, 2.04], [5.77, 5.77, 2.04], [5.77, 1.923, 2.04], [1.923, 7.693, 3.4], [1.923, 3.846, 3.4], [5.77, 7.693, 3.4], [5.77, 3.846, 3.4], [3.846, 3.846, 4.76], [3.846, 0.0, 4.76], [0.0, 3.846, 4.76], [0.0, 0.0, 4.76], [3.841, 5.79, 6.111], [3.828, 1.913, 6.098], [7.664, 5.78, 6.175], [7.652, 1.917, 6.125], [1.9, 1.798, 7.456], [1.97, 5.627, 7.5], [5.708, 1.982, 7.481], [5.693, 5.831, 7.553], [2.649, 3.701, 8.714], [1.883, 7.63, 8.911], [5.673, 0.113, 8.906], [5.996, 3.932, 8.86], [7.705, 6.217, 8.684], [4.384, 2.53, 9.56], [1.736, 2.003, 9.804], [2.211, 5.607, 9.871], [0.329, 3.839, 10.074], [3.921, 7.027, 10.539], [7.612, 0.121, 10.388], [4.013, 4.521, 10.709], [5.558, 0.786, 11.122], [6.005, 3.715, 11.215], [3.527, 1.954, 11.616], [1.98, 7.776, 11.449], [5.73, 5.978, 11.844], [0.219, 5.731, 11.346], [2.034, 3.811, 11.644], [0.119, 2.023, 11.664], [3.97, 7.643, 13.346], [1.914, 5.869, 13.139], [-0.101, 7.67, 13.236], [5.728, 2.079, 13.145], [3.996, 4.035, 13.424], [1.985, 1.95, 13.327], [-0.059, 4.023, 13.292], [5.735, 5.865, 13.999], [3.94, 1.999, 14.981], [3.533, 5.855, 15.056], [-0.001, 1.989, 14.922], [0.191, 5.852, 15.07], [5.865, 3.695, 15.077], [5.83, 8.036, 15.055], [1.904, 3.958, 14.946], [1.876, 7.715, 14.922], [3.845, 3.92, 16.674], [3.839, 7.781, 16.669], [0.037, 3.908, 16.736], [0.025, 7.796, 16.728], [1.909, 5.852, 16.896], [1.923, 1.987, 16.581], [5.729, 5.858, 16.553], [5.823, 2.011, 16.891], [1.947, 3.81, 18.421], [1.956, 7.872, 18.442], [5.756, 4.039, 18.4], [5.753, 7.684, 18.393], [3.931, 5.861, 18.408], [3.768, 1.993, 18.412], [-0.131, 5.858, 18.375], [0.133, 2.003, 18.464], [1.914, 5.844, 20.007], [1.953, 1.997, 20.24], [5.776, 5.868, 20.176], [5.777, 2.011, 20.012], [-0.019, 7.73, 20.102], [-0.003, 3.985, 20.096], [3.882, 7.772, 20.14], [3.852, 3.921, 20.11], [0.013, 5.863, 21.896], [-0.08, 2.006, 21.724], [3.853, 5.829, 21.828], [3.963, 2.006, 21.797], [1.911, 7.641, 21.78], [1.902, 4.041, 21.788], [5.808, 7.763, 21.882], [5.767, 3.956, 21.807]]}}], "notes_on_the_results": {"notes": ["in 3 of its 4 cells the two crystals have mixed, so the interface isn't abrupt: the barrier there is that of the mixed layer found, and not of the contact's own crystal and face, and the interface energy includes the heat of that reaction, as far as this thin cell and short search let it go", "the search could add or remove atoms at the chemical potentials given, as if from a reservoir, and the interface energy includes what that gained; had the two crystals been their only source, with pure elements left over, the same cells would give 0.38 J/m², or less if those elements reacted in turn"]}, "run_times": ["structure search with the learned potential PET-MAD, 7 runs (127 to 252 atoms): 655 to 1,112 s each on 16 vCPUs (AMD EPYC, Intel Xeon).", "r²SCAN relaxation in our DFT code, 4 runs (127 to 149 atoms): 86 to 141 s each on 16 vCPUs (AMD EPYC).", "r²SCAN single point in our DFT code (142 atoms): 623 s on 16 vCPUs (AMD EPYC).", "r²SCAN single point in our DFT code, 3 runs (127 to 149 atoms): 137 to 234 s each on 16 vCPUs (AMD EPYC, Intel Xeon)."]}